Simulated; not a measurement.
{"formula": "K2YGaCl6", "space_group": "R3", "property": "Bader charges", "method": {"name": "r²SCAN+rVV10, with Bader's analysis of the density", "program": "our DFT code", "known_error": "In our tests on over 100 crystals, our DFT code's and VASP's mean charges of an element differed by 0.01 e in the median, and by about 0.3 e at most, in perchlorates, where our DFT code's match a calculation with all the electrons."}, "notes": ["A Bader charge is not an oxidation state: in a salt it's usually smaller, and in an alloy it also counts how the atoms share the space.", "Our own script averages the atoms' charges, and gives any maximum of the density on a bond between two like atoms of a non-metal or metalloid to those atoms.", "The remaining notes are on the crystal's structure and ground state.", "The gap of a halide in r²SCAN+rVV10 is typically 25 to 35% too narrow, by our tests."], "structure": {"cell": {"a": 7.576, "c": 18.361}, "sites": [["K", "3a", 0, 0, 0], ["K", "3a", 0, 0, 0.488], ["Y", "3a", 0, 0, 0.7107], ["Ga", "3a", 0, 0, 0.2187], ["Cl", "9b", 0.0136, 0.4069, 0.4529], ["Cl", "9b", 0.0772, 0.7051, 0.2894]], "relaxed_in": "r²SCAN+rVV10", "starting_structure": "a calculated one from the Alexandria database"}, "values": {"mean_charges_e": {"K": 0.88, "Y": 2.17, "Ga": 0.77, "Cl": -0.78}, "mean_basin_volumes_Å3": {"K": 22.1, "Y": 13.9, "Ga": 23.2, "Cl": 35.9}}, "ground_state": {"method": "r²SCAN+rVV10", "program": "our DFT code", "energy_above_hull_meV_per_atom": 98, "magnetic_order": "none"}, "notes_on_the_results": {"notes": ["The basins leave out 2% of the cell, where the density is under 0.001 electrons per bohr³."]}, "run_times": {"this_property": ["Our DFT code, r²SCAN+rVV10 single point with Bader charges (10 atoms, 5×5×5 k-mesh): 39 s on 4 vCPUs (Intel Xeon)."]}}